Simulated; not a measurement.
{"formula": "Pd8Ge2Sb", "space_group": "C2/m", "property": "Bader charges", "method": {"name": "r²SCAN, with Bader's analysis of the density", "program": "our DFT code", "known_error": "In our tests on over 100 crystals, our DFT code's and VASP's mean charges of an element differed by 0.01 e in the median, and by about 0.3 e at most, in perchlorates, where our DFT code's match a calculation with all the electrons."}, "notes": ["Sites are numbered by element in the order of the structure's list, and are given only where an element's atoms differ by 0.05 e or more.", "A Bader charge is not an oxidation state: in a salt it's usually smaller, and in an alloy it also counts how the atoms share the space.", "Our own script averages the atoms' charges, and gives any maximum of the density on a bond between two like atoms of a non-metal or metalloid to those atoms.", "Electrons between the atoms, as in an electride, count as an atom's unless the density has a maximum there.", "The values leave out spin–orbit coupling."], "structure": {"cell": {"a": 14.725, "b": 4.035, "c": 6.221, "beta": 110.5}, "sites": [["Pd", "4i", 0.0943, 0, 0.4676], ["Pd", "4i", 0.1741, 0, 0.9516], ["Pd", "4i", 0.306, 0, 0.7025], ["Pd", "4i", 0.468, 0, 0.2435], ["Ge", "4i", 0.3127, 0, 0.314], ["Sb", "2a", 0, 0, 0]], "relaxed_in": "r²SCAN", "starting_structure": "a calculated one from the Alexandria database"}, "values": {"mean_charges_e": {"Pd": -0.2, "Ge": 0.52, "Sb": 0.59}, "charges_of_unlike_sites_e": {"Pd1": -0.2, "Pd2": -0.24, "Pd3": -0.14, "Pd4": -0.24}, "mean_basin_volumes_Å3": {"Pd": 16.3, "Ge": 12.3, "Sb": 17.9}}, "ground_state": {"method": "r²SCAN", "program": "our DFT code", "energy_above_hull_meV_per_atom": 13, "magnetic_order": "none"}, "run_times": {"this_property": ["Our DFT code, r²SCAN single point with Bader charges (11 atoms, 512 k-points): 25 s on 16 vCPUs (AMD EPYC)."]}}